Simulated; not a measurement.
{"formula": "Sr3Cu2O7", "space_group": "I4/mmm", "property": "a calculation that gave no result", "of": {"calculation": "magnetocrystalline anisotropy", "settings": {"functional": "r2SCAN", "self-consistent": false}}, "method": {"name": "magnetocrystalline anisotropy, for the crystal as relaxed in r²SCAN", "program": "dft"}, "notes": ["The remaining notes are on the crystal's structure and ground state.", "Without a U, r²SCAN can turn an insulating oxide or halide with moments into a metal.", "r²SCAN can give a metal moments that are too large, or that the real one lacks, and can choose the wrong order."], "caution": "The crystal's structure or ground state is in some doubt; see the notes after the results.", "structure": {"cell": {"a": 3.853, "c": 19.786}, "sites": [["Sr", "2a", 0, 0, 0], ["Sr", "4e", 0, 0, 0.1809], ["Cu", "4e", 0, 0, 0.4027], ["O", "2b", 0, 0, 0.5], ["O", "4e", 0, 0, 0.3071], ["O", "8g", 0, 0.5, 0.0949]], "relaxed_in": "r²SCAN", "starting_structure": "a calculated one from the Alexandria database"}, "ground_state": {"method": "r²SCAN", "program": "dft", "energy_above_hull_meV_per_atom": 75, "magnetic_order": "ferromagnetic", "kind_of_order_is_decided_in_this_method": false}, "notes_on_the_results": {"notes": ["The anisotropy is not settled, since its moments vanish in this functional.", "The remaining notes are on the crystal's structure and ground state.", "The magnetic order is undecided, since the lowest states are too close to rank with confidence."]}, "run_times": {"this_calculation": ["r²SCAN single point with force-theorem magnetic anisotropy, stopped by an error, 3 runs (12 atoms, 288 k-points, spin-polarised): 25 to 78 s each on 16 vCPUs (AMD EPYC), summing to 2.7 min."]}}